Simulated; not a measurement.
{"formula": "PuP2IO8", "space_group": "C2/m", "property": "altermagnetism and spin splitting", "method": {"name": "r²SCAN+U (U = 1 eV on Pu)", "program": "dft", "known_error": "Its classing of a given order agreed with a second analysis for all 137 antiferromagnets in our tests, so it is as sure as the calculated order and structure."}, "notes": ["In the calculated order, spins are opposed in half of the Pu–Pu pairs at 5.58 Å and in all at 5.78 Å. The real crystal's pattern can be another.", "The values leave out spin–orbit coupling.", "The remaining notes are on the crystal's structure and ground state.", "The moments on plutonium are the spins alone, without the orbital moment, which opposes the spin and is usually as large or larger. The real moments on plutonium, and their order, may be quite different, or they may vanish.", "r²SCAN+U can choose the wrong magnetic order, or give one to a crystal that really has none."], "structure": {"cell": {"a": 9.539, "b": 5.782, "c": 8.75, "beta": 106.49}, "sites": [["Pu", "2a", 0, 0, 0], ["P", "4i", 0.299, 0, 0.8006], ["I", "2c", 0, 0, 0.5], ["O", "4i", 0.1836, 0, 0.8908], ["O", "4i", 0.2231, 0, 0.6149], ["O", "8j", 0.108, 0.2815, 0.1653]], "relaxed_in": "r²SCAN+U (U = 1 eV on Pu)", "starting_structure": "a calculated one from the Alexandria database"}, "values": {"is_altermagnet": false, "largest_spin_moment_within_a_sphere_μB": 3.55}, "ground_state": {"method": "r²SCAN+U", "program": "dft", "energy_above_hull_meV_per_atom": 66, "magnetic_order": "antiferromagnetic"}, "notes_on_the_results": {"notes": ["It isn't an altermagnet, since a translation takes one spin's atoms to the other's, which makes the two spins' bands the same at every k-point. None of the orders that were searched is one."]}}